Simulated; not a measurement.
{"formula": "Ba4Bi3InO12", "space_group": "Im-3m", "property": "lattice thermal conductivity", "of": {"temperature_K": 300}, "method": {"name": "harmonic phonons by finite displacements in r²SCAN", "program": "Our DFT code for the forces and phonopy 4.13 for the interpolation, with our own scripts for the force constants and sums", "known_error": "In our tests of r²SCAN, 11 of 136 crystals with a measured structure had an imaginary mode, and in 7 crystals whose lowest mode was at 20i to 73i cm⁻¹, VASP's lay within 9 cm⁻¹ of it."}, "notes": ["The electrons are smeared by 0.15 eV, which weakens any anomaly that comes from the Fermi surface.", "In a metal an imaginary mode can depend on the functional: in our test on a compound without moments, one of about 70i cm⁻¹ in r²SCAN was a real 75 in PBEsol.", "The k-points can move a metal's low modes far: in our tests a denser mesh raised one by half in one metal, and made a large imaginary one real in another.", "The vibrations are calculated without spin–orbit coupling, which can shift them with such heavy atoms."], "caution": "Some of these results are doubtful; see the notes after them.", "structure": {"cell": {"a": 8.604}, "sites": [["Ba", "8c", 0.25, 0.25, 0.25], ["Bi", "6b", 0, 0.5, 0.5], ["In", "2a", 0, 0, 0], ["O", "12d", 0.25, 0, 0.5], ["O", "12e", 0.2508, 0, 0]], "relaxed_in": "r²SCAN", "starting_structure": "a calculated one from the Alexandria database"}, "values": {"conductivity_W_per_m_K": null}, "ground_state": {"method": "r²SCAN", "program": "our DFT code", "energy_above_hull_meV_per_atom": 13, "magnetic_order": "none"}, "notes_on_the_results": {"notes": ["No conductivity was calculated, since the Boltzmann equation needs every phonon to be real.", "The imaginary modes weren't calculated again with more k-points, although too few can make one where the bands are steep.", "There are imaginary modes at 2 of the 3 wavevectors that were calculated. The lowest calculated mode is 99i cm⁻¹ at H. It has 100% of its kinetic energy on O. O moves furthest. So the crystal, as calculated, would distort at 0 K, unless zero-point motion prevents it. Heat can make such a structure stable, which harmonic phonons can't show.", "The remaining notes are on the crystal's structure and ground state.", "By the formula's charges, its Bi has a partly filled s shell, so in the real crystal those ions may split into two valences and open a gap. In our tests BaBiO₃, SrBiO₃ and BiO₂ were metals with one Bi site, but had gaps in lower forms with two."]}, "run_times": {"this_property": ["Our DFT code, r²SCAN single point (20 atoms, 6×6×6 k-mesh): 17 s on 4 vCPUs (AMD EPYC).", "Our DFT code, r²SCAN single point, 19 runs: from 28 s (20 atoms, 6×6×6 k-mesh) to 1.8 min (40 atoms, 108 k-points) on 16 vCPUs (AMD EPYC), summing to 22 min.", "phonopy, phonon spectrum and thermal properties from given force constants (20 atoms): 2 s on 4 vCPUs (AMD EPYC).", "phonopy, phonon density of states from given force constants (20 atoms): 2 s on 4 vCPUs (AMD EPYC).", "Together these used 5.9 vCPU-hours."]}}